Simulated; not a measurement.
{"formula": "AgZnPO4", "space_group": "P2_1/c", "property": "point defect", "of": {"defect": "O vacancy", "site": ["O", "4e", 0.3509, 0.671, 0.1155]}, "method": {"name": "DD-RSH-CAM supercell at one k-point, with the atoms held where r²SCAN left them after a search in PBEsol, and corrected for its size", "program": "VASP 6.6.1, with our DFT code for the band gap and the permittivities, and pydefect 0.10.1 for the correction", "known_error": "Seven anion vacancies' levels were 0.2 eV from measured ones on average."}, "notes": ["Only the nearest neighbours are listed, so longer bonds may be left out.", "In our tests on nine oxides of Zn, Cd or main-group metals, DD-RSH-CAM's gap was always wider than the measured one, by 0.7 eV on average. So this gap may be too wide, and levels may lie nearer one edge or both than is given.", "The remaining notes are on the crystal's structure and ground state.", "r²SCAN puts Cu's and Ag's filled d levels too high, so such a compound's gap is typically 0.8 to 1.5 eV too narrow, and can close."], "caution": "Some of these results are doubtful; see the notes after them.", "structure": {"cell": {"a": 5.119, "b": 10.447, "c": 8.871, "beta": 124.08}, "sites": [["Ag", "4e", 0.1705, 0.1058, 0.4843], ["Zn", "4e", 0.3429, 0.6579, 0.5262], ["P", "4e", 0.3853, 0.1059, 0.2066], ["O", "4e", 0.0709, 0.1221, 0.1905], ["O", "4e", 0.3509, 0.671, 0.1155], ["O", "4e", 0.351, 0.1645, 0.0377], ["O", "4e", 0.4771, 0.5371, 0.7237]], "relaxed_in": "r²SCAN", "starting_structure": "a measured one from the Crystallography Open Database"}, "values": {"host_band_gap_eV": 6.01, "stable_charges": [2, 0], "further_charges_may_be_stable": true, "transition_levels": [{"charges": "+2/0", "above_valence_band_eV": 3.41, "below_conduction_band_eV": 2.6}]}, "ground_state": {"method": "r²SCAN", "program": "our DFT code", "energy_above_hull_meV_per_atom": 0, "magnetic_order": "none"}, "notes_on_the_results": {"notes": ["Charges from +2 to 0 were calculated, in a supercell of 112 atoms whose images lie 12.5 Å apart. There, at one mean-value k-point, away from Γ, VASP relaxed about twelve defect structures with PBEsol, and then, with r²SCAN, the best at each charge that the defect held. A relaxation stops, often at its first step in the second functional, once it is predicted to gain under 4 meV more in the first or 8 meV in the second, and that gain is counted. One that runs out of steps may have up to 50 meV left. The size correction (after Kumagai and Oba) uses a static permittivity of 5.9 to 7.4 by axis. Of three sites it is on the one that is lowest at a charge of +2, by 0.15 and 0.25 eV in PBEsol. Its other charges were started only there, and on another site its levels may differ. Of the four sites that O has, only three were calculated.", "VASP then ran DD-RSH-CAM on three of the defect's structures and on the perfect cell, with the atoms held. Those are the states that were stable in r²SCAN or might become so, and the hybrid hasn't tested any other charge. The valence-band top is the perfect cell's highest level, moved by r²SCAN's step from its k-point to the true top, and the gap of 6.0 eV is DD-RSH-CAM's by our DFT code. DD-RSH-CAM's share of exact exchange falls from 100% at short range to 34% at long range, which is the inverse of the crystal's electronic permittivity, and is half way between at 0.3 Å.", "As the Fermi level rises through the gap, the defect's charge goes from +2 to 0. (+2/0) lies 3.41 eV above the valence-band top and 2.60 eV below the conduction-band bottom. It takes more than one electron at once (negative U), and there the charge +1 lies 0.87 eV higher. No negative state was found to be stable in the gap.", "Counting from the valence-band top, the study from r²SCAN's energies, in HSE06's gap of 3.6 eV, has (+2/0) at 1.39 eV. That puts (+2/0) 2.20 eV below HSE06's conduction-band bottom.", "At a charge of +2, one O atom nearby moves 1.1 Å towards the site, and then has 2 P at 1.66 Å, while one other O atom moves 1.0 Å. At a charge of 0, one Ag atom nearby moves 1.2 Å towards the site, and then has 2 O at 2.31 to 2.46 Å, 1 P at 2.38 Å and 1 Zn at 2.53 Å.", "At a charge of 0, DD-RSH-CAM leaves a force of 1.1 eV/Å, net of any in the perfect cell, on an atom, so that state might gain up to some tenths of an eV by relaxing.", "Where this defect's charge is +2 or +1, an atom has left its site, or a carrier lies some way off, so the defect has no clear centre. The size correction's point charge is then put at whichever of several places, among the defect's parts, makes the correction largest. One point charge describes so extended a defect only roughly, so those energies and their levels are less sure.", "No run was made at a negative charge, since the search stops where PBEsol shows no level of the defect's own for more electrons, so such a state isn't ruled out.", "At +2 the search also started with the cation that has lost its O bonded to another anion nearby. The sites were compared without such starts, which only the reported one had. A lower form that none of the starts leads to isn't ruled out.", "The remaining notes are on the crystal's structure and ground state.", "An estimate puts this formula's other structure higher. It rests on a stored DFT result in our DFT code's r²SCAN+rVV10, shifted by a fit to the scale of our DFT code's r²SCAN. Only the shift depends on a structure that a learned potential relaxed."]}, "run_times": {"this_property": ["Our DFT code, r²SCAN DFPT permittivity and Born charges with their ground state (28 atoms, 54 k-points, further k-points of its own for the field's response): 83 s on 16 vCPUs (AMD EPYC).", "Our DFT code, RPA@r²SCAN dielectric matrix at one q-point with its ground state (28 atoms, 2 k-points, 1,639 empty bands, 150 eV screening cutoff): 68 s on 16 vCPUs (Intel Xeon).", "Our DFT code, DD-RSH-CAM single point (28 atoms, 45 k-points): 5.5 min on 16 vCPUs (Intel Xeon).", "Our DFT code, DD-RSH-CAM's screened stand-in single point with band energies (28 atoms, 45 k-points, bands at 3 k-points): 6.3 min on 16 vCPUs (Intel Xeon).", "Our DFT code, r²SCAN single point (28 atoms, 36 k-points): 16 s on 4 vCPUs (Intel Xeon Platinum 8488C).", "Our DFT code, HSE06 single point with band energies (28 atoms, 45 k-points, bands at 3 k-points): 7.2 min on 16 vCPUs (Intel Xeon).", "Our DFT code, r²SCAN single point with band energies (28 atoms, 72 k-points, bands at 4 k-points): 6 s on 16 vCPUs (AMD EPYC).", "Our DFT code, r²SCAN DFPT Γ-point phonons, permittivity and Born charges with their ground state (28 atoms, 54 k-points, further k-points of its own for the field's response): 3.5 min on 16 vCPUs (AMD EPYC).", "pydefect, finite-size charge corrections, 18 runs: 2 to 8 s each on 4 vCPUs, summing to 63 s.", "Its runs, timed or not, include those on the perfect crystal, and the semilocal search for the defect's structures."]}}